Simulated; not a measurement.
{"formula": "La8PtAg2", "space_group": "C2/m", "property": "electric field gradients and quadrupole couplings", "method": {"name": "r²SCAN", "program": "dft", "known_error": "These runs use's own PAW data, which differ from the ground state's."}, "notes": ["The gradients are for atoms at rest. Vzz is the tensor's principal value of largest size. A coupling is the size of eQVzz/h, for the isotope's tabulated quadrupole moment Q (Stone, IAEA, INDC(NDS)-0833, 2021). A site's number counts its element's sites in the structure's order.", "Spin–orbit coupling is left out, which can move the gradients at and beside Pt. In our tests it moved some heavy elements' by next to nothing, and Bi's in Bi₂Se₃ by over half.", "We haven't compared a gradient at Pt with measurement, so the known error doesn't cover it."], "caution": "Some of these results are doubtful; see the notes after them.", "structure": {"cell": {"a": 19.214, "b": 5.406, "c": 7.053, "beta": 110.3}, "sites": [["La", "4i", 0.0898, 0, 0.4555], ["La", "4i", 0.1672, 0, 0.0151], ["La", "4i", 0.2956, 0, 0.6658], ["La", "4i", 0.4792, 0, 0.1997], ["Pt", "2a", 0, 0, 0], ["Ag", "4i", 0.3317, 0, 0.2677]], "relaxed_in": "r²SCAN", "starting_structure": "a calculated one from the Alexandria database"}, "values": {"sites": {"La1": {"Vzz_1e21_V_per_m2": 6.41, "asymmetry": 0.93, "isotope": "139La", "quadrupole_coupling_size_MHz": 32.0, "highest_NQR_line_MHz": 6.21}, "La2": {"Vzz_1e21_V_per_m2": -13.3, "asymmetry": 0.24, "isotope": "139La", "quadrupole_coupling_size_MHz": 66.3, "highest_NQR_line_MHz": 14.1}, "La3": {"Vzz_1e21_V_per_m2": 10.1, "asymmetry": 0.56, "isotope": "139La", "quadrupole_coupling_size_MHz": 50.3, "highest_NQR_line_MHz": 10.4}, "La4": {"Vzz_1e21_V_per_m2": 3.92, "asymmetry": 0.02, "isotope": "139La", "quadrupole_coupling_size_MHz": 19.5, "highest_NQR_line_MHz": 4.18}, "Pt": {"Vzz_1e21_V_per_m2": 5.37, "asymmetry": 0.91, "Vzz_axis": "at 15° to its shortest bond (to La)"}, "Ag": {"Vzz_1e21_V_per_m2": 9.21, "asymmetry": 0.42}}}, "ground_state": {"method": "r²SCAN", "program": "dft", "energy_above_hull_meV_per_atom": null, "magnetic_order": "none"}, "notes_on_the_results": {"notes": ["By Löwdin's projections in the DFT code, Pt's d orbitals hold 8.95 electrons, and dxy + dx²−y² − (dxz + dyz)/2 − dz² is 0.00, with z along the axis of Vzz. These counts move charge from anions to cations, so they compare only between sites with like neighbours, and to about 0.03 electron. A positive imbalance makes Vzz more positive, but uneven p orbitals, which aren't counted, often outweigh it.", "The gradient at Pt is what is left of large parts that cancel.", "At La1, La2, La3, La4 and Ag, a coarser mesh of k-points may change the gradient by up to a quarter, or by 0.04 × 10²¹ V/m² where it is small.", "Where the asymmetry is near 1, Vzz's sign and axis say little.", "The remaining notes are on the crystal's structure and ground state.", "We don't give the energy above the hull, which is in doubt."]}, "run_times": {"this_property": ["r²SCAN single point with electric field gradients (11 atoms, 576 k-points): 4.5 min on 4 vCPUs (Intel Xeon).", "r²SCAN single point with electric field gradients on a coarser k-mesh as a check (11 atoms, 288 k-points): 2.7 min on 4 vCPUs (Intel Xeon).", "r²SCAN single point (11 atoms, 288 k-points): 55 s on 16 vCPUs (Intel Xeon).", "Together these used 44 vCPU-minutes."]}}